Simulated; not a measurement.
{"formula": "TiPtSi", "space_group": "Pnma", "property": "electron–phonon coupling and superconductivity", "method": {"name": "An attempt at harmonic phonons and their coupling to the electrons by linear response in PBEsol, with spin–orbit coupling, and then at the isotropic Eliashberg equations, with an assumed μ* of 0.13, the conventional value (arXiv:cond-mat/9604124), which we take at the phonons' root mean square energy", "program": "dft"}, "notes": ["The second relaxation has no spin–orbit coupling.", "It's in PBEsol since we don't run r²SCAN's linear response with spin–orbit coupling."], "caution": "Some of these results are doubtful; see the notes after them.", "values": {"electron_phonon_coupling_lambda": null, "superconducting_temperature_K": null}, "structure": {"cell": {"a": 6.352, "b": 3.792, "c": 7.346}, "sites": [["Ti", "4c", 0.0267, 0.25, 0.1739], ["Pt", "4c", 0.1478, 0.25, 0.5657], ["Si", "4c", 0.258, 0.25, 0.8763]], "relaxed_in": "r²SCAN", "starting_structure": "a calculated one from the Materials Project"}, "ground_state": {"method": "r²SCAN", "program": "dft", "energy_above_hull_meV_per_atom": 0, "magnetic_order": "none"}, "notes_on_the_results": {"notes": ["No value is given. It is a semimetal or a poor metal, with a plasma energy of 1.0 eV in PBEsol, whose few carriers depend too much on the functional and the mesh.", "The run's numbers follow all the same. They may be far off.", "The DFT code relaxed the crystal again in PBEsol, where its volume is 1.4% smaller. Linear response gave its harmonic phonons and their coupling to the electrons, with spin–orbit coupling, on a mesh that stands for a supercell 11 Å wide. The electrons' smearing of 0.4 eV, with which the phonons were calculated, can hide a weak charge-density wave. For the sums over the Fermi surface, the phonons and their coupling were interpolated onto a much denser mesh.", "Coupling: λ = 0.08, with 0.15 states per eV per atom at PBEsol's Fermi level. The phonons that couple have a logarithmic mean of 20.5 meV and a root mean square of 25.9 meV, so λ⟨ω²⟩ = 55 meV². That product goes inversely as the mass of the atoms that move, so it weighs light atoms most, and compares the strength of scattering only between crystals of like masses. The highest phonon is 55.8 meV.", "Phonons under 22.4 meV give half of λ. By wavevector, the 19% of the zone that couples most strongly gives half. The three lowest of the 36 branches give 9%. By the atoms that move, Ti gives 0.03, Pt gives 0.04 and Si gives 0.02.", "Transition: the isotropic Eliashberg equations give none down to 0.1 K with an assumed repulsion of μ* = 0.13, or even 0.10.", "The coupling makes the electrons 1 + λ = 1.08 times as heavy, and with that their heat capacity over the temperature is γ = 1.17 mJ/(mol K²) per formula unit. The bands alone give a plasma energy of E = 1.0 eV and a Fermi speed of v = 0.20 × 10⁶ m/s, in the mean over directions. With no isotropic transition, no gap, penetration depth or coherence length is given.", "With an eighth of the points on the mesh for the Fermi surface, λ comes out within 1%. The full mesh's density of states is within 3% of the converged one. The phonons' own mesh wasn't refined. At q = (0, 0, 0.5), q = (0, 0.5, 0), q = (0, 0.5, 0.5), q = (0.5, 0, 0.5), q = (0.5, 0.5, 0) and q = (0.5, 0.5, 0.5) in the reciprocal axes of the cell that is given, where a distortion would double the primitive cell, the phonons are merely interpolated, so an instability there could be missed.", "The remaining notes are on the crystal's structure and ground state.", "The ground state's bands, in r²SCAN, touch or overlap only slightly, and that functional can close a real gap."], "on_the_method": {"known_error": "In our tests on 11 heavy superconductors it gave 0.4 to 3.4 times the measured transition temperatures, and typically 0.8 times. Those runs had passed the checks that this one failed."}}, "run_times": {"this_property": ["PBEsol single point, 2 runs (12 atoms): 7 s (54 k-points) and 23 s (500 k-points) on 4 vCPUs (Intel Xeon).", "PBEsol relaxation (12 atoms, 224 k-points, 6 steps): 11 s on 16 vCPUs (Intel Xeon).", "PBEsol+SOC DFPT electron–phonon coupling with its ground state, Boltzmann resistivity and Eliashberg equations (12 atoms, 324 k-points, 12-point q-mesh, 6,144-point fine k- and q-mesh): 2.6 h on 60 vCPUs (AMD EPYC).", "Together these used 155 vCPU-hours."]}}